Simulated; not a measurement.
{"formula": "Rb2LiYF6", "space_group": "Fm-3m", "property": "spin–orbit splittings at the band edges", "method": {"name": "r²SCAN with spin–orbit coupling", "program": "dft", "known_error": "In our tests on 11 semiconductors with no atom heavier than tellurium, r²SCAN's split-off energies were typically 5% under the measured ones (in Carrier and Wei, arXiv:cond-mat/0403409), while its gaps are usually too narrow, and its spin splittings have had only one test against measurement (Sakano et al., arXiv:1205.3005)."}, "notes": ["The bands, and so the gap, were made self-consistent with spin–orbit coupling, with no atom moved.", "The crystal has an inversion, which with time reversal keeps every level twofold, so no band's spins are split.", "The remaining notes are on the crystal's structure and ground state.", "The gap of a halide in r²SCAN is typically 25 to 35% too narrow, by our tests."], "values": {"r²SCAN_gap_without_the_coupling_eV": 8.1, "r²SCAN_gap_with_the_coupling_eV": 8.09, "valence_top_at": "Γ", "conduction_bottom_at": "Γ", "valence_spin_splitting_meV": 0, "valence_spin_splitting_coefficient_α_eV_Å": 0, "conduction_spin_splitting_meV": 0, "conduction_spin_splitting_coefficient_α_eV_Å": 0}, "structure": {"cell": {"a": 8.528}, "sites": [["Rb", "8c", 0.25, 0.25, 0.25], ["Li", "4a", 0, 0, 0], ["Y", "4b", 0.5, 0.5, 0.5], ["F", "24e", 0.2459, 0, 0]], "relaxed_in": "r²SCAN", "starting_structure": "a calculated one from the Materials Project"}, "ground_state": {"method": "r²SCAN", "program": "dft", "energy_above_hull_meV_per_atom": 30, "magnetic_order": "none"}, "notes_on_the_results": {"notes": ["Without the coupling, the valence edge at Γ is a threefold level. With it, the second pair of levels there lies under 1 meV lower than the first, and the third 31 meV lower. The closest fit to one threefold level has a split-off energy of 31 meV. That doesn't count as a value, since without the coupling another level lies only 161 meV beyond it, and may be among those pairs.", "Without the coupling, the conduction edge isn't a threefold level that lies clear of the other bands, so it gets no split-off energy."]}, "run_times": {"this_property": ["r²SCAN+SOC single point with band energies (10 atoms, 4×4×4 k-mesh, with a search for the band edges over many further k-points): 6 s on 16 vCPUs (Intel Xeon)."]}}